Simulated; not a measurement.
{"formula": "Mg2SnGeN4", "space_group": "Pmn2_1", "property": "Mössbauer parameters", "of": {"nucleus": "119Sn"}, "method": {"name": "r²SCAN", "program": "dft", "known_error": "In our tests its isomer shifts missed 27 measured ones by 0.12 mm/s on average, and its splittings were typically a quarter off, and too large for tin(II)."}, "notes": ["The parameters are for atoms at rest. The splitting has the sign of eQVzz, for the excited nucleus's tabulated quadrupole moment Q of −132 mb (Stone, IAEA, INDC(NDS)-0833, 2021).", "The isomer shift is against CaSnO₃ or SnO₂, from the density at the nucleus by a straight line that is fitted to measured shifts. How well it ranks similar crystals hasn't been tested.", "Spin–orbit coupling is left out, which can move the gradients at and beside Sn. In our tests it moved some heavy elements' by next to nothing, and Bi's in Bi₂Se₃ by over half.", "The remaining notes are on the crystal's structure and ground state.", "The gap in r²SCAN is typically 20 to 30% too narrow, by our tests."], "values": {"sites": {"Sn": {"isomer_shift_mm_per_s": 0.93, "quadrupole_splitting_mm_per_s": -0.35, "Vzz_1e21_V_per_m2": 4.16, "asymmetry": 0.3, "Vzz_axis": "at 68° to its shortest bond (to N)"}}}, "structure": {"cell": {"a": 6.532, "b": 5.856, "c": 5.329}, "sites": [["Mg", "4b", 0.249, 0.1658, 0], ["Sn", "2a", 0, 0.3461, 0.4961], ["Ge", "2a", 0, 0.6665, 0.9935], ["N", "2a", 0, 0.364, 0.1067], ["N", "2a", 0, 0.6693, 0.6445], ["N", "4b", 0.2337, 0.824, 0.1064]], "relaxed_in": "r²SCAN", "starting_structure": "a calculated one from the Alexandria database"}, "ground_state": {"method": "r²SCAN", "program": "dft", "energy_above_hull_meV_per_atom": 19, "magnetic_order": "none"}, "notes_on_the_results": {"notes": ["By Löwdin's projections, Sn's valence shell holds 1.00 s and 1.80 p electrons, of which the p orbital along the axis of Vzz holds 0.59 electrons, and the two across it 0.61 each on average. These counts move charge from anions to cations, so they compare only between sites with like neighbours, and to about 0.03 electron. So small an imbalance says little about the gradient. In a few test crystals an s electron was worth about +3.6 mm/s of shift, and a p electron −0.4."]}, "run_times": {"this_property": ["r²SCAN single point with electric field gradients (16 atoms, 200 k-points): 25 s on 4 vCPUs (Intel Xeon).", "r²SCAN single point (16 atoms, 200 k-points): 15 s on 4 vCPUs (AMD EPYC).", "Together these used 2.7 vCPU-minutes."]}}